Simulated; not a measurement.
{"series": "Ions by the loss of H from MH2(SiMe3), in the gas", "what_changes": "the central atom, M", "about": "These values are gathered from the members' own records, and the series may have further members that aren't given here. A pair of members is compared in the methods that have both. The methods disagree on it if two put it in opposite orders, each by more than any stated margin, and it's otherwise too close to tell if one is within that margin. Signs are counted likewise. A percentage is null where the mean size is within the margin. Agreement between methods doesn't show that they're right.", "quantities": [{"quantity": "the threshold at 0 K of dissociative attachment, with the electron on what is lost, in eV", "methods_and_checks": ["A threshold is the least energy that an electron has to bring for the parts at rest, with no barrier or resonance calculated, and a negative one means that the step gives out energy. Single points in PySCF, in a triple-zeta basis with diffuse functions (quadruple zeta for CCSD(T)), on ωB97X-D3(BJ) structures, with a shared spin–orbit shift and, unless the value is vertical, zero-point energy. A member may never have been made. Each ion has the lowest form that any start reached. Other isomers weren't searched for, and may lie lower. Thresholds of attachment aren't checked against measurements."], "members": [{"member": "e⁻ + BH2(SiMe3) → BH(SiMe3) + H⁻", "ωB97M-V": 3.54, "PBE0-D3(BJ)": 3.53, "r²SCAN-D4": 3.4, "B2GP-PLYP-D3(BJ)": 3.69, "CCSD(T)": 3.54}, {"member": "e⁻ + AlH2(SiMe3) → AlH(SiMe3) + H⁻", "ωB97M-V": 2.76, "PBE0-D3(BJ)": 2.68, "r²SCAN-D4": 2.62, "B2GP-PLYP-D3(BJ)": 2.88, "CCSD(T)": 2.76}, {"member": "e⁻ + GaH2(SiMe3) → GaH(SiMe3) + H⁻", "ωB97M-V": 2.53, "PBE0-D3(BJ)": 2.57, "r²SCAN-D4": 2.52, "B2GP-PLYP-D3(BJ)": 2.71, "CCSD(T)": 2.6}, {"member": "e⁻ + InH2(SiMe3) → InH(SiMe3) + H⁻", "ωB97M-V": 2.23, "PBE0-D3(BJ)": 2.24, "r²SCAN-D4": 2.17, "B2GP-PLYP-D3(BJ)": 2.35, "CCSD(T)": 2.24}, {"member": "e⁻ + SiH2(SiMe3) → SiH(SiMe3) + H⁻", "ωB97M-V": 2.26, "PBE0-D3(BJ)": 2.63, "r²SCAN-D4": 2.71, "B2GP-PLYP-D3(BJ)": 2.62, "CCSD(T)": 2.39}, {"member": "e⁻ + PH2(SiMe3) → PH(SiMe3) + H⁻", "ωB97M-V": 2.73, "PBE0-D3(BJ)": 2.77, "r²SCAN-D4": 2.67, "B2GP-PLYP-D3(BJ)": 2.87, "CCSD(T)": 2.75}, {"member": "e⁻ + AsH2(SiMe3) → AsH(SiMe3) + H⁻", "ωB97M-V": 2.34, "PBE0-D3(BJ)": 2.44, "r²SCAN-D4": 2.37, "B2GP-PLYP-D3(BJ)": 2.52, "CCSD(T)": 2.39}, {"member": "e⁻ + SbH2(SiMe3) → SbH(SiMe3) + H⁻", "ωB97M-V": 2.01, "PBE0-D3(BJ)": 2.12, "r²SCAN-D4": 2.04, "B2GP-PLYP-D3(BJ)": 2.19, "CCSD(T)": 2.05}], "agreement": {"margin": 0.05, "all methods": {"on_each_member's_sign": {"agree": 8, "disagree": 0}, "on_each_pair's_order": {"agree": 22, "disagree": 3, "too_close_to_tell": 3}}, "PBE0-D3(BJ) against ωB97M-V": {"on_each_member's_sign": {"agree": 8, "disagree": 0}, "on_each_pair's_order": {"agree": 23, "disagree": 2, "too_close_to_tell": 3}, "mean_difference": 0.0725, "mean_absolute_difference_as_percent_of_the_mean_size": 3.7, "mean_absolute_difference_in_changes_between_members_as_percent_of_their_mean_size": 26.9}, "r²SCAN-D4 against ωB97M-V": {"on_each_member's_sign": {"agree": 8, "disagree": 0}, "on_each_pair's_order": {"agree": 22, "disagree": 3, "too_close_to_tell": 3}, "mean_difference": 0.0125, "mean_absolute_difference_as_percent_of_the_mean_size": 4.5, "mean_absolute_difference_in_changes_between_members_as_percent_of_their_mean_size": 35.4}, "B2GP-PLYP-D3(BJ) against ωB97M-V": {"on_each_member's_sign": {"agree": 8, "disagree": 0}, "on_each_pair's_order": {"agree": 25, "disagree": 1, "too_close_to_tell": 2}, "mean_difference": 0.179, "mean_absolute_difference_as_percent_of_the_mean_size": 7.0, "mean_absolute_difference_in_changes_between_members_as_percent_of_their_mean_size": 14.2}, "CCSD(T) against ωB97M-V": {"on_each_member's_sign": {"agree": 8, "disagree": 0}, "on_each_pair's_order": {"agree": 25, "disagree": 0, "too_close_to_tell": 3}, "mean_difference": 0.04, "mean_absolute_difference_as_percent_of_the_mean_size": 1.6, "mean_absolute_difference_in_changes_between_members_as_percent_of_their_mean_size": 9.4}}}, {"quantity": "the threshold at 0 K of dissociative ionisation, in eV", "methods_and_checks": ["A threshold is the least energy that an electron has to bring for the parts at rest, with no barrier or resonance calculated, and a negative one means that the step gives out energy. Single points in PySCF, in a triple-zeta basis with diffuse functions (quadruple zeta for CCSD(T)), on ωB97X-D3(BJ) structures, with a shared spin–orbit shift and, unless the value is vertical, zero-point energy. A member may never have been made. Each ion has the lowest form that any start reached. Other isomers weren't searched for, and may lie lower. The check that follows covers only the members that are marked as within it. On 16 measured thresholds of dissociative ionisation (of halomethanes, three hydrides and three carbonyls), ωB97M-V is off by a mean of 0.25 eV (2.1%), which passes the limit of 3% that was set beforehand, as do its trends."], "members": [{"member": "e⁻ + BH2(SiMe3) → BH(SiMe3)⁺ + H + 2 e⁻", "ωB97M-V": 11.1, "PBE0-D3(BJ)": 11.07, "r²SCAN-D4": 11.12, "B2GP-PLYP-D3(BJ)": 11.05, "CCSD(T)": 11.14}, {"member": "e⁻ + AlH2(SiMe3) → AlH(SiMe3)⁺ + H + 2 e⁻", "ωB97M-V": 9.4, "PBE0-D3(BJ)": 9.35, "r²SCAN-D4": 9.48, "B2GP-PLYP-D3(BJ)": 9.36, "CCSD(T)": 9.55}, {"member": "e⁻ + GaH2(SiMe3) → GaH(SiMe3)⁺ + H + 2 e⁻", "ωB97M-V": 9.1, "PBE0-D3(BJ)": 9.02, "r²SCAN-D4": 9.17, "B2GP-PLYP-D3(BJ)": 9.03, "CCSD(T)": 9.22}, {"member": "e⁻ + InH2(SiMe3) → InH(SiMe3)⁺ + H + 2 e⁻", "ωB97M-V": 8.65, "PBE0-D3(BJ)": 8.5, "r²SCAN-D4": 8.61, "B2GP-PLYP-D3(BJ)": 8.48, "CCSD(T)": 8.68}, {"member": "e⁻ + SiH2(SiMe3) → SiH(SiMe3)⁺ + H + 2 e⁻", "ωB97M-V": 10.43, "PBE0-D3(BJ)": 10.41, "r²SCAN-D4": 10.49, "B2GP-PLYP-D3(BJ)": 10.5, "CCSD(T)": 10.66}, {"member": "e⁻ + PH2(SiMe3) → PH(SiMe3)⁺ (rearranged) + H + 2 e⁻", "note": "PH(SiMe3)⁺ has 1 new P–C contact at a bonding distance (1.92 Å). So this value isn't comparable with an intact ion's.", "ωB97M-V": 10.54, "PBE0-D3(BJ)": 10.47, "r²SCAN-D4": 10.55, "B2GP-PLYP-D3(BJ)": 10.57, "CCSD(T)": 10.72}, {"member": "e⁻ + AsH2(SiMe3) → AsH(SiMe3)⁺ (rearranged) + H + 2 e⁻", "note": "AsH(SiMe3)⁺ has 1 new As–C contact at a bonding distance (2.06 Å). So this value isn't comparable with an intact ion's.", "ωB97M-V": 10.45, "PBE0-D3(BJ)": 10.36, "r²SCAN-D4": 10.45, "B2GP-PLYP-D3(BJ)": 10.45, "CCSD(T)": 10.61}, {"member": "e⁻ + SbH2(SiMe3) → SbH(SiMe3)⁺ (rearranged) + H + 2 e⁻", "note": "SbH(SiMe3)⁺ has 1 new Sb–C contact at a bonding distance (2.33 Å). So this value isn't comparable with an intact ion's.", "ωB97M-V": 10.3, "PBE0-D3(BJ)": 10.18, "r²SCAN-D4": 10.25, "B2GP-PLYP-D3(BJ)": 10.24, "CCSD(T)": 10.4}], "agreement": {"margin": 0.05, "all methods": {"on_each_member's_sign": {"agree": 8, "disagree": 0}, "on_each_pair's_order": {"agree": 27, "disagree": 0, "too_close_to_tell": 1}}, "PBE0-D3(BJ) against ωB97M-V": {"on_each_member's_sign": {"agree": 8, "disagree": 0}, "on_each_pair's_order": {"agree": 27, "disagree": 0, "too_close_to_tell": 1}, "mean_difference": -0.0762, "mean_absolute_difference_as_percent_of_the_mean_size": 0.8, "mean_absolute_difference_in_changes_between_members_as_percent_of_their_mean_size": 5.4}, "r²SCAN-D4 against ωB97M-V": {"on_each_member's_sign": {"agree": 8, "disagree": 0}, "on_each_pair's_order": {"agree": 27, "disagree": 0, "too_close_to_tell": 1}, "mean_difference": 0.0188, "mean_absolute_difference_as_percent_of_the_mean_size": 0.4, "mean_absolute_difference_in_changes_between_members_as_percent_of_their_mean_size": 6.0}, "B2GP-PLYP-D3(BJ) against ωB97M-V": {"on_each_member's_sign": {"agree": 8, "disagree": 0}, "on_each_pair's_order": {"agree": 27, "disagree": 0, "too_close_to_tell": 1}, "mean_difference": -0.0362, "mean_absolute_difference_as_percent_of_the_mean_size": 0.6, "mean_absolute_difference_in_changes_between_members_as_percent_of_their_mean_size": 8.6}, "CCSD(T) against ωB97M-V": {"on_each_member's_sign": {"agree": 8, "disagree": 0}, "on_each_pair's_order": {"agree": 27, "disagree": 0, "too_close_to_tell": 1}, "mean_difference": 0.126, "mean_absolute_difference_as_percent_of_the_mean_size": 1.3, "mean_absolute_difference_in_changes_between_members_as_percent_of_their_mean_size": 8.4}}}, {"quantity": "the threshold at 0 K of dissociative attachment, with the electron on what remains, in eV", "methods_and_checks": ["A threshold is the least energy that an electron has to bring for the parts at rest, with no barrier or resonance calculated, and a negative one means that the step gives out energy. Single points in PySCF, in a triple-zeta basis with diffuse functions (quadruple zeta for CCSD(T)), on ωB97X-D3(BJ) structures, with a shared spin–orbit shift and, unless the value is vertical, zero-point energy. A member may never have been made. Each ion has the lowest form that any start reached. Other isomers weren't searched for, and may lie lower. Thresholds of attachment aren't checked against measurements."], "members": [{"member": "e⁻ + BH2(SiMe3) → BH(SiMe3)⁻ + H", "ωB97M-V": 3.45, "PBE0-D3(BJ)": 3.17, "r²SCAN-D4": 3.05, "B2GP-PLYP-D3(BJ)": 3.44, "CCSD(T)": 3.37}, {"member": "e⁻ + AlH2(SiMe3) → AlH(SiMe3)⁻ + H", "ωB97M-V": 2.24, "PBE0-D3(BJ)": 2.15, "r²SCAN-D4": 2.22, "B2GP-PLYP-D3(BJ)": 2.27, "CCSD(T)": 2.18}, {"member": "e⁻ + GaH2(SiMe3) → GaH(SiMe3)⁻ + H", "ωB97M-V": 2.04, "PBE0-D3(BJ)": 1.99, "r²SCAN-D4": 2.04, "B2GP-PLYP-D3(BJ)": 2.06, "CCSD(T)": 2.0}, {"member": "e⁻ + InH2(SiMe3) → InH(SiMe3)⁻ + H", "ωB97M-V": 1.6, "PBE0-D3(BJ)": 1.51, "r²SCAN-D4": 1.53, "B2GP-PLYP-D3(BJ)": 1.5, "CCSD(T)": 1.48}, {"member": "e⁻ + SiH2(SiMe3) → SiH(SiMe3)⁻ + H", "ωB97M-V": 1.65, "PBE0-D3(BJ)": 1.63, "r²SCAN-D4": 1.66, "B2GP-PLYP-D3(BJ)": 1.7, "CCSD(T)": 1.61}, {"member": "e⁻ + PH2(SiMe3) → PH(SiMe3)⁻ + H", "ωB97M-V": 1.82, "PBE0-D3(BJ)": 1.79, "r²SCAN-D4": 1.78, "B2GP-PLYP-D3(BJ)": 1.79, "CCSD(T)": 1.74}, {"member": "e⁻ + AsH2(SiMe3) → AsH(SiMe3)⁻ + H", "ωB97M-V": 1.55, "PBE0-D3(BJ)": 1.54, "r²SCAN-D4": 1.54, "B2GP-PLYP-D3(BJ)": 1.52, "CCSD(T)": 1.48}, {"member": "e⁻ + SbH2(SiMe3) → SbH(SiMe3)⁻ + H", "ωB97M-V": 1.23, "PBE0-D3(BJ)": 1.21, "r²SCAN-D4": 1.22, "B2GP-PLYP-D3(BJ)": 1.2, "CCSD(T)": 1.16}], "agreement": {"margin": 0.05, "all methods": {"on_each_member's_sign": {"agree": 8, "disagree": 0}, "on_each_pair's_order": {"agree": 26, "disagree": 0, "too_close_to_tell": 2}}, "PBE0-D3(BJ) against ωB97M-V": {"on_each_member's_sign": {"agree": 8, "disagree": 0}, "on_each_pair's_order": {"agree": 26, "disagree": 0, "too_close_to_tell": 2}, "mean_difference": -0.0738, "mean_absolute_difference_as_percent_of_the_mean_size": 3.8, "mean_absolute_difference_in_changes_between_members_as_percent_of_their_mean_size": 12.1}, "r²SCAN-D4 against ωB97M-V": {"on_each_member's_sign": {"agree": 8, "disagree": 0}, "on_each_pair's_order": {"agree": 26, "disagree": 0, "too_close_to_tell": 2}, "mean_difference": -0.0675, "mean_absolute_difference_as_percent_of_the_mean_size": 3.6, "mean_absolute_difference_in_changes_between_members_as_percent_of_their_mean_size": 16.2}, "B2GP-PLYP-D3(BJ) against ωB97M-V": {"on_each_member's_sign": {"agree": 8, "disagree": 0}, "on_each_pair's_order": {"agree": 26, "disagree": 0, "too_close_to_tell": 2}, "mean_difference": -0.0125, "mean_absolute_difference_as_percent_of_the_mean_size": 1.9, "mean_absolute_difference_in_changes_between_members_as_percent_of_their_mean_size": 7.4}, "CCSD(T) against ωB97M-V": {"on_each_member's_sign": {"agree": 8, "disagree": 0}, "on_each_pair's_order": {"agree": 26, "disagree": 0, "too_close_to_tell": 2}, "mean_difference": -0.07, "mean_absolute_difference_as_percent_of_the_mean_size": 3.6, "mean_absolute_difference_in_changes_between_members_as_percent_of_their_mean_size": 4.0}}}]}